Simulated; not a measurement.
{"formula": "Ti2Ta3B6", "space_group": "Cmmm", "property": "relaxed structure and formation energy", "method": {"name": "r²SCAN", "program": "dft", "known_error": "On alloys and other crystals with few anions or none in our tests, it missed measured formation enthalpies by 0.05 eV per atom and volumes by 1.5% on average. Its competing phases and elements may have used any of our builds. Put on one zero, their energies agreed within 0.13 meV per atom in nine of ten, but about one magnetic run in fifty ended in another state."}, "notes": ["A learned potential took the relaxation's first steps, and DFT finished it. No distortion of lower symmetry was looked for, except any that an order of spins or orbitals brings, so the crystal may be unstable against one.", "The values with spin–orbit coupling rest on a further run, with no atom moved. All the others leave it out.", "The hull is built from a list of measured and predicted phases of these elements, in the same method. Most of those were relaxed by a learned potential and then loosely by DFT, which in a few left the potential's cell as it was.", "In our tests the cohesive energies of 22 transition metals missed by 0.4 eV per atom on average, and a compound carries its elements' errors in proportion.", "The states at the Fermi level are averaged over about 0.1 eV.", "A label such as Ta1 counts that element's sites, in the structure's order.", "The formation energy is relative to ω-Ti (lower in r²SCAN than its usual form), bcc Ta and α-rhombohedral B."], "structure": {"cell": {"a": 3.1, "b": 22.484, "c": 3.272}, "sites": [["Ti", "4i", 0, 0.3043, 0], ["Ta", "2c", 0.5, 0, 0.5], ["Ta", "4j", 0, 0.116, 0.5], ["B", "4i", 0, 0.0403, 0], ["B", "4i", 0, 0.4165, 0], ["B", "4j", 0, 0.2282, 0.5]], "relaxed_in": "r²SCAN", "before_relaxation": {"source": "a calculated one from the Open Quantum Materials Database", "space_group": "Cmmm", "cell": {"a": 3.103, "b": 22.554, "c": 3.284}, "sites": [["Ti", "4i", 0, 0.3041, 0], ["Ta", "2c", 0.5, 0, 0.5], ["Ta", "4j", 0, 0.1164, 0.5], ["B", "4i", 0, 0.0406, 0], ["B", "4i", 0, 0.4167, 0], ["B", "4j", 0, 0.2283, 0.5]]}}, "values": {"formation_energy_eV_per_atom": -0.9, "energy_above_hull_meV_per_atom": 64, "cohesive_energy_eV_per_atom": 7.3, "band_gap_eV": 0.0, "states_at_fermi_level_per_eV_per_atom": 0.21, "unenhanced_sommerfeld_coefficient_mJ_per_K2_per_mol_of_atoms": 0.49, "density_g_per_cm3": 10.24, "volume_Å3_per_atom": 10.37, "magnetic_order": "none", "formation_energy_with_spin_orbit_eV_per_atom": -0.899, "band_gap_with_spin_orbit_eV": 0.0, "states_at_fermi_level_with_spin_orbit_per_eV_per_atom": 0.2, "dimensions_of_bonding": 3, "is_polar": false, "nearest_neighbours_Å": {"B–B": 1.81, "Ta–B": 2.36, "Ti–B": 2.37}, "neighbours": {"Ti": "7 B (6 at 2.37 and 1 at 2.52 Å), 4 Ta at 2.88 Å and 6 Ti (2 at 2.89, 2 at 3.10 and 2 at 3.27 Å)", "Ta1": "12 B (8 at 2.43 and 4 at 2.49 Å) and 8 Ta (4 at 3.03, 2 at 3.10 and 2 at 3.27 Å)", "Ta2": "7 B (2 at 2.36, 4 at 2.37 and 1 at 2.52 Å), 4 Ti at 2.88 Å and 6 Ta (2 at 3.03, 2 at 3.10 and 2 at 3.27 Å)", "B1": "3 B (1 at 1.81 and 2 at 1.83 Å) and 6 Ta (2 at 2.36 and 4 at 2.43 Å)", "B2": "2 B at 1.83 Å (116° apart), 6 Ta (4 at 2.37 and 2 at 2.49 Å) and 1 Ti at 2.52 Å", "B3": "2 B at 1.83 Å (115° apart), 6 Ti at 2.37 Å and 1 Ta at 2.52 Å"}, "lowest_mixture_of_other_formulas": [{"formula": "TiTa3B4", "space_group": "Pmm2", "share_of_atoms": 0.727, "formation_energy_eV_per_atom": -0.907, "structure_is_from": "the Materials Project"}, {"formula": "TiB2", "space_group": "P6/mmm", "share_of_atoms": 0.273, "formation_energy_eV_per_atom": -1.115, "structure_is_from": "the Materials Project"}], "energy_above_that_mixture_meV_per_atom": 64}, "notes_on_the_results": {"notes": ["Another structure of this formula, one from OQMD in space group Cmmm too but with its atoms arranged differently, lies 38 meV per atom below the crystal. That structure has a formation energy of −0.938 eV per atom and 10.3 Å³ per atom, and is listed with 11 atoms in its primitive cell. On its own mesh of k-points, that structure's gap is zero in r²SCAN.", "No lower state came from starting with parallel spins."]}, "run_times": {"relaxation_and_ground_state": ["The learned potential PET-MAD, first guess at the structure, which DFT may not use (11 atoms): 11 s on 4 vCPUs (AMD EPYC).", "r²SCAN single point, 2 runs (11 atoms): 10 s (100 k-points, spin-polarised) and 17 s (432 k-points, light settings) on 4 vCPUs.", "r²SCAN single point, 3 runs (11 atoms): from 6 s (960 k-points) to 8 s (432 k-points, spin-polarised, light settings) on 16 vCPUs (AMD EPYC), summing to 20 s.", "r²SCAN relaxation, 2 runs (11 atoms): 11 s (960 k-points, 4 steps) and 14 s (495 k-points, 8 steps) on 16 vCPUs.", "r²SCAN single point with band energies (11 atoms, 560 k-points, bands at 429 k-points): 9 s on 16 vCPUs (AMD EPYC).", "r²SCAN single point with density of states (11 atoms, 200 k-points, 1,600-point k-mesh for the density of states): 8 s on 16 vCPUs (AMD EPYC).", "r²SCAN+SOC single point with density of states (11 atoms, 200 k-points, 1,600-point k-mesh for the density of states): 19 s on 16 vCPUs (AMD EPYC).", "Together these used 24 vCPU-minutes."]}}